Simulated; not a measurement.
{"formula": "AgCu2InF8", "space_group": "I-4", "property": "effective masses", "method": {"name": "r²SCAN without spin–orbit coupling or phonons, as the bare bands' conductivity masses, averaged over each edge's carriers at 300 K", "program": "The DFT code and BoltzTraP2 26.3.1"}, "notes": ["A carrier's mass is the harmonic mean over directions.", "The distance to the next band is the least at one k-point, among the states within 0.1 eV of the edge.", "A density-of-states mass is that of one band with both spins which would hold as many carriers.", "Spin–orbit coupling on its heavy atoms can change the masses markedly.", "The moments are held in their order, which a real crystal may have lost at 300 K. Another order, even of nearly the same energy, can halve or double a heavy mass.", "Values are capped at 50 mₑ. A heavier mass is only rough, and the interpolation's noise can make it far too light.", "Coordinates of k are in the reciprocal axes of the conventional cell.", "The remaining notes are on the crystal's structure and ground state.", "r²SCAN can choose the wrong magnetic order, or give one to a crystal that really has none."], "caution": "Some of these results are doubtful; see the notes after them.", "values": {"electron_mass_mₑ": 10, "electron_masses_by_direction_mₑ": {"in the ab plane": 7.9, "along c": 28}, "electron_density_of_states_mass_mₑ": 11, "effective_density_of_conduction_states_at_300_K_per_cm3": 9.5e+20, "conduction_bottom_at": "near k = (0.59, 0.26, 0)", "distance_to_the_next_conduction_band_of_its_spin_eV": 0.07, "distance_to_the_conduction_bottom_of_the_other_spin_eV": 1.43, "hole_mass_mₑ": 10, "hole_masses_by_direction_mₑ": {"in the ab plane": 7.1, "along c": "over 50"}, "hole_density_of_states_mass_mₑ": 12, "effective_density_of_valence_states_at_300_K_per_cm3": 1.1e+21, "valence_top_at": "zone-boundary point k = (0.5, 0, 0.5)", "distance_to_the_next_valence_band_of_its_spin_eV": 0.39, "distance_to_the_valence_top_of_the_other_spin_eV": 0.11}, "structure": {"cell": {"a": 5.406, "c": 10.274}, "sites": [["Ag", "2a", 0, 0, 0], ["Cu", "2b", 0, 0, 0.5], ["Cu", "2c", 0, 0.5, 0.25], ["In", "2d", 0, 0.5, 0.75], ["F", "8g", 0.1277, 0.3004, 0.5689], ["F", "8g", 0.1917, 0.7744, 0.1952]], "relaxed_in": "r²SCAN", "starting_structure": "a calculated one from the Alexandria database"}, "ground_state": {"method": "r²SCAN", "program": "dft", "energy_above_hull_meV_per_atom": 87, "magnetic_order": "ferromagnetic", "kind_of_order_is_decided_in_this_method": false}, "notes_on_the_results": {"notes": ["Holes, whose edge lies at the zone-boundary point k = (0.5, 0, 0.5): 7.10 mₑ in the ab plane and 200 along c, with a harmonic mean of 10.5. Their density-of-states mass, that of one band with both spins which would hold as many carriers as all their valleys do, is 12.4 mₑ. At the edge's own wavevector, the next band of its spin lies 0.59 eV lower. Among the states within 0.1 eV of the edge, that vertical distance falls to about 0.39 eV. The other spin's edge lies about 0.11 eV lower.", "HSE06 puts the conduction bottom at zone-boundary point k = (0.5, 0.5, 0), so the electrons' masses may differ from these.", "The gap of these bands, 0.46 eV, is well under HSE06's, 2.63, but HSE06 can overstate the gaps of such compounds, so either may be the nearer.", "The remaining notes are on the crystal's structure and ground state.", "The magnetic order is undecided, since the lowest states are too close to rank with confidence.", "Without a U, the gap in r²SCAN of a compound with moments on an open d shell can be several times too narrow."], "on_the_method": {"known_error": "We have no test on magnets or on bands as narrow as its electrons' and holes', whose masses depend strongly on the functional, and whose real carriers often hop as small polarons."}}, "run_times": {"this_property": ["r²SCAN single point with band energies, 4 runs (12 atoms, 256 k-points, spin-polarised): from 16 s (bands at 67 k-points) to 51 s (bands at 320 k-points) on 16 vCPUs (AMD EPYC), summing to 2.4 min.", "r²SCAN single point with band energies (12 atoms, 256 k-points, bands at 1 k-point, spin-polarised): 27 s on 4 vCPUs (AMD EPYC).", "BoltzTraP2, band interpolation and Boltzmann transport (12 atoms, 6 bands, 314 irreducible k-points): 6 s on 4 vCPUs (AMD EPYC).", "Together these used 41 vCPU-minutes."]}}